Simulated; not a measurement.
{"formula": "LiVS2", "space_group": "P-3m1", "property": "a calculation that gave no result", "of": {"calculation": "magnetocrystalline anisotropy", "settings": {"functional": "r2SCAN", "self-consistent": false}}, "method": {"name": "magnetocrystalline anisotropy, for the crystal as relaxed in r²SCAN", "program": "dft"}, "notes": ["The remaining notes are on the crystal's structure and ground state.", "r²SCAN can give a metal moments that are too large, or that the real one lacks, and can choose the wrong order."], "caution": "The crystal's structure or ground state is in some doubt; see the notes after the results.", "structure": {"cell": {"a": 3.454, "c": 6.105}, "sites": [["Li", "1a", 0, 0, 0], ["V", "1b", 0, 0, 0.5], ["S", "2d", "1/3", "2/3", 0.2693]], "relaxed_in": "r²SCAN", "starting_structure": "a measured one from the Crystallography Open Database"}, "ground_state": {"method": "r²SCAN", "program": "dft", "energy_above_hull_meV_per_atom": 0, "magnetic_order": "antiferromagnetic", "kind_of_order_is_decided_in_this_method": false}, "notes_on_the_results": {"notes": ["The anisotropy is not settled, since the spins' response to spin–orbit coupling comes out unstable. An unstable response may be the method's fault, or the calculated collinear order may be no minimum.", "The remaining notes are on the crystal's structure and ground state.", "The magnetic order is undecided, since the states that were compared may fill their orbitals differently.", "In its magnetic order, a distortion strains the crystal by up to 1.0%, which is averaged out in the structure that is given.", "The ground state's bands, in r²SCAN, touch or overlap only slightly, and that functional can close a real gap."]}, "run_times": {"this_calculation": ["r²SCAN single point with force-theorem magnetic anisotropy, stopped by an error, 3 runs (8 atoms, 324 k-points, spin-polarised): 32 to 72 s each on 16 vCPUs (AMD EPYC), summing to 2.3 min."]}}